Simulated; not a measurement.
{"formula": "Li2TaN2F", "space_group": "Pmmn", "property": "band gap", "method": {"name": "HSE06, without phonons or spin–orbit coupling, but for the values that name the coupling", "program": "dft", "known_error": "We have no test on such crystals, and in our tests on other compounds of early transition metals HSE06 was usually wider than the measured gap, mostly an edge of absorption, by 0.4 to 1.0 eV."}, "notes": ["HSE06's band edges were sought on its k-mesh, at points where the ground state's bands lie at or near their edges, and where its own levels pointed to a narrower gap. So a place that symmetry doesn't fix is usually taken from those bands, and is only rough.", "The change that spin–orbit coupling makes to the gap is from HSE06 made self-consistent with it.", "Coordinates of k are in the reciprocal axes of the conventional cell."], "values": {"band_gap_eV": 2.76, "gap_type": "indirect", "valence_top_at": "zone-boundary point k = (0, 0, 0.5)", "conduction_bottom_at": "near k = (0.43, 0.19, 0.47)", "least_direct_gap_eV": 2.8, "least_direct_gap_at": "zone-boundary point k = (0, 0, 0.5)", "band_gap_with_spin_orbit_eV": 2.73, "least_direct_gap_with_spin_orbit_eV": 2.8}, "structure": {"origin_choice": 2, "cell": {"a": 3.071, "b": 4.082, "c": 9.319}, "sites": [["Li", "2a", 0.25, 0.25, 0.079], ["Li", "2a", 0.25, 0.25, 0.7867], ["Ta", "2a", 0.25, 0.25, 0.3922], ["N", "2b", 0.25, 0.75, 0.4334], ["N", "2b", 0.25, 0.75, 0.7422], ["F", "2b", 0.25, 0.75, 0.0716]], "relaxed_in": "r²SCAN", "starting_structure": "a calculated one, made by putting other elements into a structure from the Materials Project or the Crystallography Open Database and relaxing it with the learned potential PET-OMat"}, "ground_state": {"method": "r²SCAN", "program": "dft", "energy_above_hull_meV_per_atom": 26, "band_gap_eV": 2.12, "band_gap_with_spin_orbit_eV": 2.09, "magnetic_order": "none"}, "run_times": {"this_property": ["HSE06 single point with band energies, 2 runs (12 atoms): 9 s (32 k-points, bands at 2 k-points) and 15 s (72 k-points, bands at 3 k-points) on 16 vCPUs (Intel Xeon).", "HSE06+SOC single point with band energies (12 atoms, 32 k-points, bands at 2 k-points): 42 s on 16 vCPUs (Intel Xeon).", "Together these used 18 vCPU-minutes."]}}